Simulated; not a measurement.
{"formula": "Y3Fe4B4C3", "space_group": "I4/mmm", "property": "relaxed structure and formation energy", "method": {"name": "r²SCAN", "program": "dft", "known_error": "On magnetic metals in our tests, it missed measured formation enthalpies by 0.08 eV per atom and volumes by 2% on average. Its competing phases and elements may have used any of our builds. Put on one zero, their energies agreed within 0.13 meV per atom in nine of ten, but about one magnetic run in fifty ended in another state."}, "notes": ["A learned potential took the relaxation's first steps, and DFT finished it. No distortion of lower symmetry was looked for, except any that an order of spins or orbitals brings, so the crystal may be unstable against one.", "The hull is built from a list of measured and predicted phases of these elements, in the same method. Most of those were relaxed by a learned potential and then loosely by DFT, which in a few left the potential's cell as it was.", "In our tests the cohesive energies of 22 transition metals missed by 0.4 eV per atom on average, and a compound carries its elements' errors in proportion.", "The states at the Fermi level are averaged over about 0.1 eV.", "A label such as Y1 counts that element's sites, in the structure's order.", "Our list of phases has no other structure of this formula, so none was compared.", "r²SCAN puts the magnetic metals Cr, Fe and Co too low in energy beside many of their compounds, so one that has been made can seem unstable, most of all where that element is among its competing phases. In our tests, the formation energies of CoSb, Co₂P, Zr₂Co, HfCo₂, FeGe, FeSi and Cr₃Si lay about 0.1 to 0.2 eV per atom above measured ones, but those of Pt's alloys with Cr or Fe (CrPt₃, FePt, FePt₃ and Fe₃Pt) lay about as far below.", "r²SCAN can give a metal moments that are too large, or that the real one lacks, and can choose the wrong order."], "values": {"formation_energy_eV_per_atom": -0.39, "energy_above_hull_meV_per_atom": 59, "cohesive_energy_eV_per_atom": 6.01, "band_gap_eV": 0.0, "states_at_fermi_level_per_eV_per_atom": 0.29, "unenhanced_sommerfeld_coefficient_mJ_per_K2_per_mol_of_atoms": 0.69, "density_g_per_cm3": 5.62, "volume_Å3_per_atom": 12.02, "magnetic_order": "antiferromagnetic", "kind_of_order_is_decided_in_this_method": true, "net_moment_μB_per_formula_unit": 0.0, "dimensions_of_bonding": 3, "is_polar": false, "nearest_neighbours_Å": {"B–C": 1.47, "Fe–B": 2.2, "Y–C": 2.46}, "neighbours": {"Y1": "4 C at 2.48 Å, 8 B at 2.89 Å, 8 Fe at 3.29 Å and 4 Y at 3.51 Å", "Y2": "5 C (1 at 2.46 and 4 at 2.49 Å), 4 B at 2.82 Å, 4 Fe at 3.25 Å and 8 Y (4 at 3.51 and 4 at 3.58 Å)", "Fe": "4 B (2 at 2.20 and 2 at 2.25 Å), 4 Fe at 2.48 Å and 4 Y (2 at 3.25 and 2 at 3.29 Å) [FeB₄ tetrahedron, angles 103 to 112°]", "B1 and B2": "1 C at 1.47 Å, 4 Fe at 2.20 to 2.25 Å and 4 Y at 2.82 to 2.89 Å", "C1": "2 B at 1.47 Å (180° apart) and 4 Y at 2.48 Å", "C2": "1 B at 1.47 Å and 5 Y (1 at 2.46 and 4 at 2.49 Å)"}, "lowest_mixture_of_other_formulas": [{"formula": "Y4B3C4", "space_group": "P-1", "share_of_atoms": 0.589, "formation_energy_eV_per_atom": -0.607, "structure_is_by_analogy": true}, {"formula": "Fe2B", "space_group": "I4/mcm", "share_of_atoms": 0.375, "formation_energy_eV_per_atom": -0.243, "structure_is_from": "the Materials Project"}, {"formula": "Fe", "share_of_atoms": 0.036}], "energy_above_that_mixture_meV_per_atom": 59}, "structure": {"cell": {"a": 3.513, "c": 27.269}, "sites": [["Y", "2a", 0, 0, 0], ["Y", "4e", 0, 0, 0.2974], ["Fe", "8g", 0, 0.5, 0.1022], ["B", "4e", 0, 0, 0.1535], ["B", "4e", 0, 0, 0.4461], ["C", "2b", 0, 0, 0.5], ["C", "4e", 0, 0, 0.2072]], "relaxed_in": "r²SCAN", "before_relaxation": {"source": "a calculated one from the Open Quantum Materials Database", "space_group": "I4/mmm", "cell": {"a": 3.51, "c": 26.895}, "sites": [["Y", "2a", 0, 0, 0], ["Y", "4e", 0, 0, 0.2976], ["Fe", "8g", 0, 0.5, 0.1018], ["B", "4e", 0, 0, 0.1506], ["B", "4e", 0, 0, 0.4448], ["C", "2b", 0, 0, 0.5], ["C", "4e", 0, 0, 0.2062]]}}, "notes_on_the_results": {"notes": ["Through its 4 C, Y1 shares edges with 4 Y, and corners with 4 Y (Y–C–Y 180°). Through its 5 C, Y2 shares edges with 8 Y, and corners with 4 Y (Y–C–Y 174°). That count leaves out Fe and B.", "The formation energy is relative to hcp Y (ferromagnetic in r²SCAN, unlike the real metal; the moments lower that metal by about 40 meV per Y atom), ferromagnetic bcc Fe, α-rhombohedral B and graphite.", "Its electrons could fill whole bands, but these overlap the next by at least 1.14 eV."]}, "run_times": {"relaxation_and_ground_state": ["The learned potential PET-OMat, first guess at the structure, which DFT may not use (14 atoms): 13 s on 4 vCPUs (AMD EPYC).", "r²SCAN single point, 9 runs (14 atoms): from 6 s (200 k-points, light settings) to 33 s (200 k-points, spin-polarised, light settings) on 4 vCPUs (AMD EPYC), summing to 2.8 min.", "r²SCAN single point, 10 runs (spin-polarised): from 9 s to 47 s (both of those: 28 atoms, 100 k-points, light settings) on 16 vCPUs, summing to 2.9 min.", "r²SCAN relaxation, 4 runs (spin-polarised): from 20 s (14 atoms, 256 k-points, 6 steps) to 82 s (28 atoms, 144 k-points, 6 steps) on 16 vCPUs, summing to 2.6 min.", "r²SCAN single point (14 atoms, 200 k-points, spin-polarised, light settings): 36 s on 4 vCPUs (AMD EPYC).", "r²SCAN single point, 3 runs (spin-polarised, light settings): from 16 s (14 atoms, 200 k-points) to 19 s (28 atoms, 100 k-points) on 16 vCPUs, summing to 52 s.", "r²SCAN single point with band energies (28 atoms, 256 k-points, bands at 96 k-points, spin-polarised): 47 s on 16 vCPUs (Intel Xeon).", "Together these used 2.1 vCPU-hours."]}}